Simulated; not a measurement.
{"formula": "HoGa3", "space_group": "Pm-3m", "property": "electric field gradients and quadrupole couplings", "method": {"name": "r²SCAN", "program": "our DFT code", "known_error": "In our tests on 74 crystals, 83 quadrupole couplings of various elements lay typically 10% from the measured ones, and within 25% four times in five, though small ones can be far off."}, "notes": ["The gradients are for atoms at rest. Vzz is the tensor's principal value of largest size. A coupling is the size of eQVzz/h, for the isotope's tabulated quadrupole moment Q (Stone, IAEA, INDC(NDS)-0833, 2021).", "In our tests on five metals of lanthanides with 4f in the core, each relaxed in both codes, our DFT code's and VASP's gradients at atoms other than the lanthanide and Pt differed by up to a quarter, and small ones and their asymmetries by more.", "Any hyperfine field from the 4f moments of Ho is left out.", "The remaining notes are on the crystal's structure and ground state.", "A real form can lie above another if it is made at high pressure or temperature. DFT can also misrank two forms, as r²SCAN puts rutile above anatase, and hcp Co above bcc.", "Ho is calculated as trivalent, with its 4f electrons held in the core, so their moment and levels are left out. Its PAW file is pslibrary's, regenerated with an added f projector that was set by agreement with VASP."], "caution": "The crystal's structure or ground state is in some doubt; see the notes after the results.", "values": {"sites": {"Ho": {"Vzz_1e21_V_per_m2": 0.0}, "Ga": {"Vzz_1e21_V_per_m2": 7.43, "asymmetry": 0.0, "Vzz_axis": "along ⟨100⟩", "isotope": "69Ga", "quadrupole_coupling_size_MHz": 30.7, "highest_NQR_line_MHz": 15.4}}}, "structure": {"cell": {"a": 4.216}, "sites": [["Ho", "1a", 0, 0, 0], ["Ga", "3c", 0, 0.5, 0.5]], "relaxed_in": "r²SCAN", "starting_structure": "a measured one from the Crystallography Open Database"}, "ground_state": {"method": "r²SCAN", "program": "our DFT code", "energy_above_hull_meV_per_atom": 24, "magnetic_order_without_4f_moments": "none"}, "notes_on_the_results": {"notes": ["Among the atoms of Ga, Vzz lies along 3 different directions.", "By Löwdin's projections, Ga's p orbital along the axis of Vzz holds 0.55 electrons, and the two across it 0.72 each on average. These counts move charge from anions to cations, so they compare only between sites with like neighbours, and to about 0.03 electron. In our tests an imbalance of under 0.2 electron followed the gradient poorly.", "The remaining notes are on the crystal's structure and ground state.", "The crystal lies 24 meV per atom above another structure of this formula, one from the Materials Project in space group P6_3/mmc."]}, "run_times": {"this_property": ["Our DFT code, r²SCAN single point with electric field gradients, 2 runs (4 atoms): 9 s (5,324 k-points) and 17 s (13,718 k-points) on 4 vCPUs (AMD EPYC).", "Our DFT code, r²SCAN single point (4 atoms, 2,916 k-points): 8 s on 4 vCPUs (AMD EPYC).", "Together these used 2.3 vCPU-minutes."]}}